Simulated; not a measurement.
{"formula": "Sc2HfIr3", "space_group": "P4/mmm", "property": "Bader charges", "method": {"name": "r²SCAN, with Bader's analysis of the density", "program": "our DFT code", "known_error": "In our tests on over 100 crystals, our DFT code's and VASP's mean charges of an element differed by 0.01 e in the median, and by about 0.3 e at most, in perchlorates, where our DFT code's match a calculation with all the electrons."}, "notes": ["A Bader charge is not an oxidation state: in a salt it's usually smaller, and in an alloy it also counts how the atoms share the space.", "Our own script averages the atoms' charges, and gives any maximum of the density on a bond between two like atoms of a non-metal or metalloid to those atoms.", "Electrons between the atoms, as in an electride, count as an atom's unless the density has a maximum there.", "The values leave out spin–orbit coupling."], "caution": "The crystal's structure or ground state is in some doubt; see the notes after the results.", "values": {"mean_charges_e": {"Sc": 1.64, "Hf": 1.81, "Ir": -1.69}, "mean_basin_volumes_Å3": {"Sc": 9.7, "Hf": 11.9, "Ir": 23.5}}, "structure": {"cell": {"a": 3.14, "c": 10.3}, "sites": [["Sc", "2g", 0, 0, 0.3379], ["Hf", "1a", 0, 0, 0], ["Ir", "1d", 0.5, 0.5, 0.5], ["Ir", "2h", 0.5, 0.5, 0.164]], "relaxed_in": "r²SCAN", "starting_structure": "a calculated one from the Alexandria database"}, "ground_state": {"method": "r²SCAN", "program": "our DFT code", "energy_above_hull_meV_per_atom": 17, "magnetic_order": "none"}, "notes_on_the_results": {"notes": ["The remaining notes are on the crystal's structure and ground state.", "Another structure of this formula, one from Alexandria in space group Cmmm, lies 6 meV per atom below the crystal."]}, "run_times": {"this_property": ["Our DFT code, r²SCAN single point with Bader charges (6 atoms, 864 k-points): 14 s on 4 vCPUs (AMD EPYC)."]}}